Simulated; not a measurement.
{"material": "P6₃/mcm Y₅Ge₃(10-10) on Fm-3m LaMg₃(110)", "family": "joints between two conductors", "design": {"substrate": "LaMg3", "film": "Y5Ge3", "fit": 1}, "method": "One abrupt interface between two stoichiometric slabs in vacuum, at 0 K, with the film strained to the substrate. Indices are on the axes of each space group's standard setting. Each crystal was relaxed beforehand in r²SCAN+rVV10 in VASP. The learned potential PET-MAD ranked its faces and endings, and with D3 chose the arrangement, and but for magnetic metals and some other magnets set the film's thinning and inner displacements and each slab's far face, which DFT holds as they are. r²SCAN+rVV10 in our DFT code (PAW, 480 eV, dipole correction) relaxed up to 6 Å on each side of the interface, and the same atoms of each slab alone, for up to three pairs of endings. The values are those of the pair with the highest work of separation less the cost of its two cuts, which is the potential's less what the bare slabs gain in DFT.", "check_against_measurements": {"summary": "The works were compared with published values for 30 pairs. The 6 pairs of solid elements, whose values rest on estimated surface energies, were 0.27 J/m² off (root mean square), but the 24 of a metal on a carbide, nitride or boride, mostly measured as liquid drops and then raised by 28% (the median by which the solid metals' calculated surface energies exceed their liquids' measured surface tensions), were 1.3 J/m² too high on average, and their differences hardly beat predicting none (1.15 against 1.26 J/m²). The work functions of 41 faces, nearly all of elements, were 0.31 eV off, and 0.11 eV too low on average. Works between other compounds, and the distance, are unchecked. About a fifth of the library was added after this comparison: most of its magnets, ordered alloys and semimetals, every crystal of over 24 atoms, and those with Pr, Nd or a noble gas.", "properties": {"work of separation": {"bar": "missed, with an error in a change of 1.18 J/m², against a bar of 0.45 and 1.44 for predicting no change", "least_change_taken_as_resolved": "1.45 J/m²"}, "contact potential": {"bar": "missed, with an error in a change of 0.41 eV, against a bar of 0.30 and 0.82 for predicting no change", "least_change_taken_as_resolved": "0.45 eV"}}}, "warnings": ["Nothing tests how far the two crystals would react in time, or whether this interface could be grown. Other faces, endings or oxygen contents can give very different values."], "substrate": {"formula": "LaMg3", "space_group": "Fm-3m", "lattice_lengths_A": [7.47, 7.47, 7.47], "face": "(110)", "cells_in_the_ending": 1, "outer_planes_before_relaxing": "LaMg₃, LaMg₃ at 2.6 Å", "on_the_relaxed_bare_face": "each element's outermost atom lies at a depth of 0.0 Å for Mg and 0.2 Å for La", "bare_work_function_eV": 3.63}, "film": {"formula": "Y5Ge3", "space_group": "P6_3/mcm", "lattice_lengths_A": [8.473, 8.473, 6.415], "face": "(10-10)", "cells_in_the_ending": 1, "outer_planes_before_relaxing": "Ge₂, Y₂ at 0.4 Å, Y₂ at 1.1 Å, Y₂Ge₂ at 2.9 Å", "on_the_relaxed_bare_face": "each element's outermost atom lies at a depth of 0.0 Å for Ge and 0.5 Å for Y", "note": "The lattice lengths are the unstrained crystal's, and the bare levels the strained film's.", "bare_work_function_eV": 4.34}, "fit": "3 cells of Y₅Ge₃(10-10) on 4 of LaMg₃(110), with [1-213] along [1-10], in 157.8 Å² and 176 atoms; the film is strained by +1.8% and −4.9% in the plane and +0.8% along its normal", "values": {"work_of_separation_J_per_m2": 1.86, "shortest_distance_across_A": 2.69, "contact_potential_eV": 0.71}, "standard_errors": {}, "definitions": {"work_of_separation_J_per_m2": "The energy to part the interface into two relaxed slabs, with the film still strained.", "shortest_distance_across_A": "The shortest distance between an atom of the substrate and one of the film.", "contact_potential_eV": "The film's work function less the substrate's, on the bare faces that join."}, "search": ["the learned potential PET-MAD, with D3's dispersion, relaxed 30 placings of 3 pairs of endings, and has a work of separation of 1.90 J/m² for this one", "LaMg₃ ends, before relaxing and in one cell of its face, in LaMg₃, LaMg₃ at 2.6 Å", "Y₅Ge₃ ends, before relaxing and in one cell of its face, in Ge₂, Y₂ at 0.4 Å, Y₂ at 1.1 Å, Y₂Ge₂ at 2.9 Å"], "other_endings": ["in the same DFT with Y₅Ge₃ ending in Y₂, Y₂ at 0.7 Å, Ge₂ at 1.1 Å, Ge₂ at 2.7 Å, which ranks 0.09 J/m² behind: contact potential −0.62 eV and work of separation 1.82 J/m², with a bare work function of 3.01 eV for Y₅Ge₃ and Ge–Mg nearest across (its joined cell's furthest atom, of Mg, moved 1.38 Å; less sure, for a rearranged joined cell)", "in the same DFT with Y₅Ge₃ ending in Y₂Ge₂, Y₂ at 1.8 Å, Y₂ at 2.4 Å, Ge₂ at 2.9 Å, which ranks 0.29 J/m² behind: contact potential −0.66 eV and work of separation 1.61 J/m², with a bare work function of 2.97 eV for Y₅Ge₃ and Ge–Mg nearest across (its joined cell's furthest atom, of Mg, moved 1.27 Å; less sure, for a rearranged joined cell)"], "bonding": "shortest distance across 2.69 Å (Ge–Mg, the film's atom first); contacts within 1.17 times their covalent radii and 0.7 Å of both atoms' shortest: Ge–Mg 5.7 per nm² at 2.69–3.04 Å, Y–Mg 10.1 per nm² at 3.09–3.71 Å, Ge–La 3.8 per nm² at 3.12–3.39 Å, Y–La 3.2 per nm² at 3.19–3.81 Å", "structure": {"cell_A": [[10.564, 0.0, 0.0], [0.0, 14.939, 0.0], [0.0, 0.0, 40.32]], "symbols": "La Mg Mg Mg La Mg Mg Mg La Mg Mg Mg La Mg Mg Mg La Mg Mg Mg La Mg Mg Mg La Mg Mg Mg La Mg Mg Mg La Mg Mg Mg La Mg Mg Mg La Mg Mg Mg La Mg Mg Mg La Mg Mg Mg La Mg Mg Mg La Mg Mg Mg La Mg Mg Mg La Mg Mg Mg La Mg Mg Mg La Mg Mg Mg La Mg Mg Mg Ge Ge Y Y Y Y Y Y Ge Ge Y Y Y Y Ge Ge Ge Ge Y Y Y Y Y Y Ge Ge Y Y Y Y Ge Ge Ge Ge Y Y Y Y Y Y Ge Ge Y Y Y Y Ge Ge Ge Ge Y Y Y Y Y Y Ge Ge Y Y Y Y Ge Ge Ge Ge Y Y Y Y Y Y Ge Ge Y Y Y Y Ge Ge Ge Ge Y Y Y Y Y Y Ge Ge Y Y Y Y Ge Ge", "substrate_atoms": 80, "positions_from_the_learned_potential_A": [[10.55, 14.94, 7.33], [10.56, 3.73, 7.51], [2.63, 1.95, 7.18], [2.63, 5.51, 7.17], [2.64, 3.74, 9.86], [2.64, 14.94, 9.87], [10.56, 5.62, 9.95], [10.56, 1.85, 9.95], [0.0, 0.0, 12.52], [0.0, 3.73, 12.52], [2.64, 1.87, 12.52], [2.64, 5.6, 12.52], [2.73, 3.8, 15.13], [2.64, 14.88, 15.07], [0.05, 5.61, 15.22], [0.15, 1.95, 15.0], [10.07, 0.17, 17.52], [0.12, 3.68, 17.77], [2.54, 1.56, 17.54], [2.64, 5.3, 17.88], [10.55, 7.47, 7.33], [10.56, 11.2, 7.51], [2.63, 9.42, 7.18], [2.63, 12.98, 7.17], [2.64, 11.21, 9.86], [2.64, 7.47, 9.87], [10.56, 13.09, 9.95], [10.56, 9.32, 9.95], [0.0, 7.47, 12.52], [0.0, 11.2, 12.52], [2.64, 9.34, 12.52], [2.64, 13.07, 12.52], [2.63, 11.17, 15.23], [2.64, 7.48, 15.1], [0.03, 13.05, 15.08], [10.49, 9.35, 15.13], [0.34, 7.59, 17.84], [10.39, 11.22, 17.64], [2.51, 10.08, 18.33], [2.46, 13.3, 17.96], [5.27, 14.94, 7.33], [5.28, 3.73, 7.51], [7.91, 1.95, 7.18], [7.92, 5.51, 7.17], [7.92, 3.74, 9.86], [7.92, 14.94, 9.87], [5.28, 5.62, 9.95], [5.28, 1.85, 9.95], [5.28, 0.0, 12.52], [5.28, 3.73, 12.52], [7.92, 1.87, 12.52], [7.92, 5.6, 12.52], [7.98, 3.65, 15.18], [7.89, 14.94, 15.03], [5.39, 5.66, 15.24], [5.27, 1.89, 15.08], [5.6, 0.17, 17.75], [5.19, 3.68, 17.76], [7.9, 2.6, 18.35], [7.88, 5.78, 17.87], [5.27, 7.47, 7.33], [5.28, 11.2, 7.51], [7.91, 9.42, 7.18], [7.92, 12.98, 7.17], [7.92, 11.21, 9.86], [7.92, 7.47, 9.87], [5.28, 13.09, 9.95], [5.28, 9.32, 9.95], [5.28, 7.47, 12.52], [5.28, 11.2, 12.52], [7.92, 9.34, 12.52], [7.92, 13.07, 12.52], [7.9, 11.31, 15.18], [7.97, 7.4, 15.0], [5.23, 13.12, 15.17], [5.35, 9.37, 15.09], [4.85, 7.77, 17.74], [5.25, 11.32, 17.73], [7.88, 8.97, 17.49], [7.81, 12.77, 18.06], [1.36, 12.78, 33.15], [0.15, 2.44, 33.14], [4.28, 12.58, 32.77], [2.52, 10.1, 32.77], [2.46, 0.79, 32.36], [9.61, 14.41, 32.36], [1.59, 12.62, 30.34], [10.48, 2.59, 30.34], [7.75, 0.79, 30.35], [4.33, 14.42, 30.36], [9.58, 14.43, 28.55], [2.49, 0.77, 28.55], [7.8, 2.62, 27.9], [6.04, 0.13, 27.9], [0.27, 2.35, 27.49], [1.25, 12.86, 27.48], [8.29, 0.41, 25.85], [3.79, 14.8, 25.85], [0.76, 0.14, 25.43], [9.56, 12.59, 25.43], [9.53, 3.26, 24.77], [2.55, 11.94, 24.77], [8.61, 0.17, 22.97], [3.44, 0.11, 22.98], [0.71, 13.28, 22.99], [0.85, 1.98, 22.97], [2.58, 11.95, 21.11], [9.56, 3.3, 21.1], [0.77, 0.2, 20.59], [9.67, 12.58, 20.61], [3.72, 14.86, 20.13], [8.23, 0.3, 20.04], [4.89, 2.82, 33.15], [3.67, 7.41, 33.14], [7.8, 2.62, 32.77], [6.04, 0.14, 32.77], [5.98, 5.77, 32.36], [2.57, 4.45, 32.36], [5.11, 2.66, 30.34], [3.44, 7.57, 30.34], [0.71, 5.77, 30.35], [7.85, 4.46, 30.36], [2.54, 4.47, 28.55], [6.01, 5.75, 28.55], [0.75, 7.6, 27.9], [9.56, 5.11, 27.9], [3.79, 7.33, 27.49], [4.77, 2.9, 27.48], [1.25, 5.39, 25.85], [7.31, 4.84, 25.85], [4.28, 5.11, 25.43], [2.52, 2.63, 25.43], [2.49, 8.25, 24.77], [6.05, 1.97, 24.77], [1.56, 5.14, 23.0], [6.96, 5.05, 23.03], [4.16, 3.27, 22.99], [4.37, 6.94, 23.02], [6.04, 1.99, 21.11], [2.52, 8.18, 21.08], [4.25, 5.15, 20.67], [2.52, 2.71, 20.41], [7.14, 4.69, 20.24], [1.18, 5.4, 20.16], [8.41, 7.8, 33.15], [7.19, 12.39, 33.14], [0.76, 7.6, 32.77], [9.56, 5.12, 32.77], [9.5, 10.75, 32.36], [6.09, 9.43, 32.36], [8.63, 7.64, 30.34], [6.96, 12.55, 30.34], [4.23, 10.75, 30.35], [0.81, 9.44, 30.36], [6.06, 9.45, 28.55], [9.53, 10.73, 28.55], [4.28, 12.58, 27.9], [2.52, 10.09, 27.9], [7.31, 12.31, 27.49], [8.29, 7.88, 27.48], [4.77, 10.37, 25.85], [0.27, 9.82, 25.85], [7.8, 10.09, 25.43], [6.04, 7.61, 25.43], [6.01, 13.21, 24.75], [9.58, 6.97, 24.77], [5.12, 10.12, 22.98], [10.48, 10.06, 22.98], [7.75, 8.36, 22.99], [7.86, 11.87, 22.94], [9.56, 6.99, 21.15], [6.03, 13.21, 21.03], [7.75, 10.19, 20.33], [6.23, 7.5, 20.65], [0.26, 9.81, 20.12], [4.73, 10.07, 20.14]], "relaxed_positions_A": [[10.55, 14.94, 7.33], [10.56, 3.73, 7.51], [2.63, 1.95, 7.18], [2.63, 5.51, 7.17], [2.64, 3.74, 9.86], [2.64, 14.94, 9.87], [10.56, 5.62, 9.95], [10.56, 1.85, 9.95], [0.0, 0.0, 12.52], [0.0, 3.73, 12.52], [2.64, 1.87, 12.52], [2.64, 5.6, 12.52], [2.69, 3.74, 15.18], [2.68, 14.9, 15.1], [0.08, 5.64, 15.24], [0.09, 1.9, 15.06], [10.31, 0.14, 17.64], [0.18, 3.68, 17.82], [2.72, 1.59, 17.64], [2.68, 5.47, 17.92], [10.55, 7.47, 7.33], [10.56, 11.2, 7.51], [2.63, 9.42, 7.18], [2.63, 12.98, 7.17], [2.64, 11.21, 9.86], [2.64, 7.47, 9.87], [10.56, 13.09, 9.95], [10.56, 9.32, 9.95], [0.0, 7.47, 12.52], [0.0, 11.2, 12.52], [2.64, 9.34, 12.52], [2.64, 13.07, 12.52], [2.64, 11.22, 15.21], [2.67, 7.51, 15.21], [0.04, 13.11, 15.11], [10.55, 9.33, 15.18], [0.23, 7.56, 17.88], [10.55, 11.32, 17.75], [2.6, 9.84, 18.18], [2.63, 13.23, 17.93], [5.27, 14.94, 7.33], [5.28, 3.73, 7.51], [7.91, 1.95, 7.18], [7.92, 5.51, 7.17], [7.92, 3.74, 9.86], [7.92, 14.94, 9.87], [5.28, 5.62, 9.95], [5.28, 1.85, 9.95], [5.28, 0.0, 12.52], [5.28, 3.73, 12.52], [7.92, 1.87, 12.52], [7.92, 5.6, 12.52], [7.99, 3.72, 15.21], [7.95, 14.96, 15.14], [5.34, 5.62, 15.23], [5.31, 1.89, 15.14], [5.61, 0.08, 17.78], [5.21, 3.71, 17.9], [7.92, 2.43, 18.26], [7.98, 5.69, 17.92], [5.27, 7.47, 7.33], [5.28, 11.2, 7.51], [7.91, 9.42, 7.18], [7.92, 12.98, 7.17], [7.92, 11.21, 9.86], [7.92, 7.47, 9.87], [5.28, 13.09, 9.95], [5.28, 9.32, 9.95], [5.28, 7.47, 12.52], [5.28, 11.2, 12.52], [7.92, 9.34, 12.52], [7.92, 13.07, 12.52], [7.96, 11.27, 15.21], [7.96, 7.42, 15.09], [5.29, 13.11, 15.17], [5.34, 9.39, 15.13], [5.1, 7.68, 17.8], [5.31, 11.3, 17.79], [7.99, 9.12, 17.55], [7.88, 12.81, 18.1], [1.26, 12.76, 33.18], [0.04, 2.42, 33.18], [4.17, 12.57, 32.81], [2.41, 10.08, 32.81], [2.35, 0.78, 32.4], [9.5, 14.39, 32.39], [1.48, 12.6, 30.37], [10.37, 2.58, 30.37], [7.64, 0.78, 30.39], [4.22, 14.4, 30.39], [9.48, 14.41, 28.59], [2.38, 0.76, 28.59], [7.69, 2.61, 27.94], [5.93, 0.12, 27.94], [0.16, 2.33, 27.52], [1.14, 12.84, 27.52], [8.18, 0.4, 25.88], [3.68, 14.78, 25.88], [0.65, 0.12, 25.47], [9.45, 12.57, 25.46], [9.43, 3.24, 24.82], [2.45, 11.93, 24.81], [8.47, 0.17, 23.0], [3.33, 0.09, 22.99], [0.61, 13.25, 23.05], [0.74, 1.99, 23.02], [2.45, 11.88, 21.01], [9.46, 3.31, 21.06], [0.62, 0.18, 20.78], [9.54, 12.55, 20.75], [3.54, 14.86, 20.1], [8.15, 0.24, 20.02], [4.78, 2.8, 33.18], [3.56, 7.4, 33.18], [7.69, 2.61, 32.81], [5.93, 0.12, 32.81], [5.87, 5.76, 32.4], [2.46, 4.43, 32.39], [5.01, 2.64, 30.37], [3.33, 7.55, 30.37], [0.6, 5.76, 30.39], [7.74, 4.44, 30.39], [2.44, 4.46, 28.59], [5.9, 5.74, 28.59], [0.65, 7.59, 27.94], [9.45, 5.1, 27.94], [3.68, 7.31, 27.52], [4.66, 2.88, 27.52], [1.14, 5.38, 25.88], [7.21, 4.82, 25.88], [4.17, 5.1, 25.47], [2.41, 2.61, 25.46], [2.39, 8.23, 24.81], [5.93, 1.95, 24.82], [1.43, 5.13, 23.04], [6.88, 4.99, 23.05], [4.05, 3.25, 23.03], [4.29, 6.93, 23.08], [5.92, 1.95, 21.08], [2.45, 8.15, 21.06], [4.12, 5.16, 20.81], [2.4, 2.71, 20.5], [6.95, 4.67, 20.19], [1.09, 5.37, 20.17], [8.3, 7.78, 33.18], [7.09, 12.38, 33.18], [0.65, 7.59, 32.81], [9.45, 5.1, 32.81], [9.39, 10.73, 32.4], [5.98, 9.41, 32.39], [8.53, 7.62, 30.37], [6.85, 12.53, 30.37], [4.12, 10.74, 30.39], [0.7, 9.42, 30.39], [5.96, 9.43, 28.59], [9.43, 10.72, 28.59], [4.17, 12.57, 27.94], [2.41, 10.08, 27.94], [7.21, 12.29, 27.52], [8.18, 7.86, 27.52], [4.66, 10.36, 25.88], [0.16, 9.8, 25.88], [7.69, 10.08, 25.47], [5.93, 7.59, 25.46], [5.9, 13.2, 24.79], [9.48, 6.96, 24.83], [5.0, 10.11, 23.0], [10.4, 10.03, 23.02], [7.66, 8.36, 23.06], [7.75, 11.86, 22.99], [9.5, 7.02, 21.19], [5.88, 13.18, 21.04], [7.64, 10.18, 20.44], [6.18, 7.46, 20.79], [0.15, 9.79, 20.15], [4.68, 9.99, 20.15]], "largest_force_eV_per_A": 0.069}, "run_times": ["structure search with the learned potential PET-MAD and D3 (176 atoms): 343 s on 16 vCPUs (AMD EPYC).", "r²SCAN+rVV10 relaxation of a slab in our DFT code, 6 runs (80 to 176 atoms): 63 to 1,662 s each on 16 vCPUs (AMD EPYC).", "r²SCAN+rVV10 single point of a slab in our DFT code, 6 runs (80 to 176 atoms): 63 to 556 s each on 16 vCPUs (AMD EPYC).", "r²SCAN+rVV10 relaxation of a slab in our DFT code (96 atoms): 664 s on 16 vCPUs (AMD EPYC).", "r²SCAN+rVV10 single point of a slab in our DFT code (96 atoms): 706 s on 16 vCPUs (AMD EPYC)."]}